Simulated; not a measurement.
{"formula": "NaLi3CrSbO6", "space_group": "C2", "property": "effective masses", "method": {"name": "r²SCAN+U without spin–orbit coupling or phonons, as the bare bands' conductivity masses, averaged over each edge's carriers at 300 K", "program": "The DFT code and BoltzTraP2 26.3.1"}, "notes": ["A carrier's mass is the harmonic mean over directions.", "The distance to the next band is the least at one k-point, among the states within 0.1 eV of the edge.", "The masses are averaged over magnetic domains.", "The moments are held in their order, which a real crystal may have lost at 300 K. Another order, even of nearly the same energy, can halve or double a heavy mass.", "These masses can depend strongly on the U, and with the same U two codes differed by a quarter in one of our tests. Real carriers in such a crystal may hop as small polarons, which are left out.", "The remaining notes are on the crystal's structure and ground state.", "In our tests on oxides, the gap in r²SCAN with a U missed measured ones by 0.5 eV on average, and was about as often too wide as too narrow.", "r²SCAN+U can choose the wrong magnetic order, or give one to a crystal that really has none."], "caution": "Some of these results are doubtful; see the notes after them.", "structure": {"cell": {"a": 5.202, "b": 8.993, "c": 5.286, "beta": 108.45}, "sites": [["Na", "2a", 0, 0, 0], ["Li", "2a", 0, 0.3503, 0], ["Li", "2a", 0, 0.6771, 0], ["Li", "2b", 0, 0.8455, 0.5], ["Cr", "2b", 0, 0.518, 0.5], ["Sb", "2b", 0, 0.1835, 0.5], ["O", "4c", 0.2081, 0.3466, 0.7257], ["O", "4c", 0.2481, 0.5295, 0.2807], ["O", "4c", 0.2452, 0.677, 0.7154]], "relaxed_in": "r²SCAN+U (U = 1 eV on Cr)", "starting_structure": "a calculated one from the Open Quantum Materials Database"}, "values": {"electron_mass_mₑ": 0.73, "electron_masses_by_direction_mₑ": {"at 2° from the normal to the bc plane": 0.62, "along b": 0.65, "at 2° from c": 1.0}, "electron_density_of_states_mass_mₑ": 0.71, "effective_density_of_conduction_states_at_300_K_per_cm3": 1.5e+19, "distance_to_the_next_conduction_band_of_its_spin_eV": 0.32, "hole_mass_mₑ": 9.3, "hole_masses_by_direction_mₑ": {"along b": 5.0, "at 19° from a": 14, "at 19° from the normal to the ab plane": 19}, "hole_density_of_states_mass_mₑ": 9.6, "effective_density_of_valence_states_at_300_K_per_cm3": 7.4e+20, "distance_to_the_next_valence_band_of_its_spin_eV": 0.06}, "ground_state": {"method": "r²SCAN+U", "program": "dft", "energy_above_hull_meV_per_atom": 9, "magnetic_order": "antiferromagnetic"}, "notes_on_the_results": {"notes": ["The magnetic cell is twice as large as the crystal's primitive cell. That folds the bands, so the next band can be the same one, brought from another wavevector."], "on_the_method": {"known_error": "We have no test on magnets or on bands as narrow as its holes', whose masses depend strongly on the functional and the U, and whose real carriers often hop as small polarons."}}, "run_times": {"this_property": ["r²SCAN+U single point with band energies, 5 runs (24 atoms, 180 k-points, spin-polarised): from 47 s (bands at 229 k-points) to 3.5 min (bands at 320 k-points) on 16 vCPUs, summing to 7.8 min.", "BoltzTraP2, band interpolation and Boltzmann transport (24 atoms, 10 bands, 615 irreducible k-points): 11 s on 4 vCPUs (Intel Xeon).", "Together these used 2.1 vCPU-hours."]}}